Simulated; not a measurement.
{"formula": "Eu5Pt4", "space_group": "Pnma", "property": "relaxed structure and formation energy", "method": {"name": "r²SCAN", "program": "our DFT code", "known_error": "On alloys and other crystals with few anions or none in our tests, it missed measured formation enthalpies by 0.05 eV per atom and volumes by 1.5% on average. Its competing phases and elements may have used any of our builds. Put on one zero, their energies agreed within 0.13 meV per atom in nine of ten, but about one magnetic run in fifty ended in another state."}, "notes": ["A learned potential took the relaxation's first steps, and DFT finished it. No distortion of lower symmetry was looked for, except any that an order of spins or orbitals brings, so the crystal may be unstable against one.", "The hull is built from a list of measured and predicted phases of these elements, in the same method. Most of those were relaxed by a learned potential and then loosely by DFT, which in a few left the potential's cell as it was.", "In our tests the cohesive energies of 22 transition metals missed by 0.4 eV per atom on average, and a compound carries its elements' errors in proportion.", "The states at the Fermi level are averaged over about 0.1 eV.", "A label such as Eu1 counts that element's sites, in the structure's order.", "The formation energy is relative to distorted bcc Eu (antiferromagnetic in r²SCAN) and fcc Pt.", "Our list of phases has no other structure of this formula, so none was compared.", "r²SCAN puts Eu's filled 4f levels too high, which narrows the gap of a compound of divalent Eu or closes it, and its volume can be 5% too small.", "r²SCAN can choose the wrong magnetic order in a metal."], "structure": {"cell": {"a": 7.68, "b": 15.058, "c": 7.881}, "sites": [["Eu", "4c", 0.1703, 0.25, 0.0103], ["Eu", "8d", -0.0091, 0.0965, 0.3203], ["Eu", "8d", 0.1665, 0.6213, 0.1707], ["Pt", "4c", 0.0394, 0.25, 0.612], ["Pt", "4c", 0.2904, 0.25, 0.3657], ["Pt", "8d", 0.1676, 0.0414, 0.9693]], "relaxed_in": "r²SCAN", "before_relaxation": {"source": "a calculated one from the Materials Project", "space_group": "Pnma", "cell": {"a": 7.756, "b": 15.285, "c": 7.937}, "sites": [["Eu", "4c", 0.1827, 0.25, 0.0108], ["Eu", "8d", 0.0006, 0.094, 0.3198], ["Eu", "8d", 0.157, 0.6223, 0.167], ["Pt", "4c", 0.0498, 0.25, 0.6086], ["Pt", "4c", 0.3068, 0.25, 0.3641], ["Pt", "8d", 0.1774, 0.0407, 0.9675]]}}, "values": {"formation_energy_eV_per_atom": -1.004, "energy_above_hull_meV_per_atom": 0, "cohesive_energy_eV_per_atom": 4.74, "band_gap_eV": 0.0, "states_at_fermi_level_per_eV_per_atom": 1.0, "unenhanced_sommerfeld_coefficient_mJ_per_K2_per_mol_of_atoms": 2.35, "density_g_per_cm3": 11.23, "volume_Å3_per_atom": 25.32, "magnetic_order": "ferromagnetic", "kind_of_order_is_decided_in_this_method": true, "net_moment_μB_per_formula_unit": 35.09, "formation_energy_with_spin_orbit_eV_per_atom": -0.972, "band_gap_with_spin_orbit_eV": 0.0, "states_at_fermi_level_with_spin_orbit_per_eV_per_atom": null, "dimensions_of_bonding": 3, "is_polar": false, "nearest_neighbours_Å": {"Pt–Pt": 2.74, "Eu–Pt": 2.92}, "neighbours": {"Eu1": "6 Pt at 2.95 to 3.30 Å and 8 Eu (4 at 3.53 and 4 at 3.63 Å)", "Eu2": "7 Pt at 3.10 to 3.55 Å and 4 Eu (2 at 3.63, 1 at 3.74 and 1 at 3.83 Å)", "Eu3": "6 Pt at 2.92 to 3.10 Å and 5 Eu at 3.53 to 3.87 Å", "Pt1": "1 Pt at 2.74 Å and 8 Eu at 2.99 to 3.30 Å", "Pt2": "1 Pt at 2.74 Å and 8 Eu at 2.95 to 3.28 Å", "Pt3": "1 Pt at 2.90 Å and 8 Eu at 2.92 to 3.55 Å"}, "lowest_mixture_of_other_formulas": [{"formula": "Eu3Pt2", "space_group": "R-3", "share_of_atoms": 0.556, "formation_energy_eV_per_atom": -0.951, "structure_is_from": "the Materials Project"}, {"formula": "EuPt", "space_group": "Cmcm", "share_of_atoms": 0.444, "formation_energy_eV_per_atom": -1.044, "structure_is_by_analogy": true}], "energy_above_that_mixture_meV_per_atom": -12}, "notes_on_the_results": {"notes": ["The values with spin–orbit coupling rest on a further run, with no atom moved and the spins started along c. All the others leave it out. In our tests on six compounds, our DFT code and VASP differed by 0.01 eV per atom on average in the coupling's effect on the formation energy. The states vary steeply with energy near the Fermi level, so their average can be far from the density at that level itself.", "The relaxed crystal is itself among the listed phases, one from the Materials Project, and the Materials Project or the COD lists a sample in its space group."]}, "run_times": {"relaxation_and_ground_state": ["The learned potential PET-OMat, first guess at the structure, which DFT may not use (36 atoms): 12 s on 4 vCPUs (AMD EPYC).", "Our DFT code, r²SCAN single point, 22 runs (spin-polarised): from 27 s (36 atoms, 48 k-points, light settings) to 5.6 min (36 atoms, 100 k-points) on 16 vCPUs, summing to 39 min.", "Our DFT code, r²SCAN relaxation (36 atoms, 48 k-points, spin-polarised, 4 steps): 94 s on 16 vCPUs (Intel Xeon).", "Our DFT code, r²SCAN single point with band energies (36 atoms, 100 k-points, bands at 70 k-points, spin-polarised): 2.0 min on 16 vCPUs (AMD EPYC).", "Our DFT code, r²SCAN single point with density of states (36 atoms, 24 k-points, 192-point k-mesh for the density of states, spin-polarised): 1.8 min on 16 vCPUs (Intel Xeon).", "Our DFT code, r²SCAN+SOC single point with density of states (36 atoms, 24 k-points, 192-point k-mesh for the density of states): 13 min on 16 vCPUs (Intel Xeon).", "Together these used 15 vCPU-hours."]}}